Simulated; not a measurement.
{"formula": "Sr2Pd2In", "space_group": "Fdd2", "property": "electric field gradients and quadrupole couplings", "method": {"name": "r²SCAN", "program": "our DFT code", "known_error": "In our tests on 74 crystals, 83 quadrupole couplings of various elements lay typically 10% from the measured ones, and within 25% four times in five, though small ones can be far off."}, "notes": ["The gradients are for atoms at rest. Vzz is the tensor's principal value of largest size. A coupling is the size of eQVzz/h, for the isotope's tabulated quadrupole moment Q (Stone, IAEA, INDC(NDS)-0833, 2021).", "Spin–orbit coupling is left out, which can move the gradients at and beside In. In our tests it moved some heavy elements' by next to nothing, and Bi's in Bi₂Se₃ by over half.", "The gradient at Pd is what is left of large parts that cancel. In our repeats of gradients over 0.3 × 10²¹ V/m² that passed our other checks, our DFT code's and VASP's sizes differed by over a quarter at 3 of 36 sites of Pd and 12 of 55 of Pt."], "caution": "Some of these results are doubtful; see the notes after them.", "structure": {"cell": {"a": 10.52, "b": 16.475, "c": 6.012}, "sites": [["Sr", "16b", 0.0812, 0.2004, 0], ["Pd", "16b", 0.0798, 0.1277, 0.5026], ["In", "8a", 0, 0, 0.2533]], "relaxed_in": "r²SCAN", "starting_structure": "a guess, made by putting other elements into another crystal's structure, and relaxing or resizing it with learned potentials"}, "values": {"sites": {"Sr": {"Vzz_1e21_V_per_m2": -5.35, "asymmetry": 0.7, "isotope": "87Sr", "quadrupole_coupling_size_MHz": 39.5, "highest_NQR_line_MHz": 6.31}, "Pd": {"Vzz_1e21_V_per_m2": -9.13, "asymmetry": 0.69, "isotope": "105Pd", "quadrupole_coupling_size_MHz": 146, "highest_NQR_line_MHz": 40.6}, "In": {"Vzz_1e21_V_per_m2": -7.54, "asymmetry": 0.17, "Vzz_axis": "towards a neighbouring Pd", "isotope": "115In", "quadrupole_coupling_size_MHz": 141, "highest_NQR_line_MHz": 23.4}}}, "ground_state": {"method": "r²SCAN", "program": "our DFT code", "energy_above_hull_meV_per_atom": 20, "magnetic_order": "none"}, "notes_on_the_results": {"notes": ["By Löwdin's projections, In's p orbital along the axis of Vzz holds 0.80 electrons, and the two across it 0.79 each on average. These counts move charge from anions to cations, so they compare only between sites with like neighbours, and to about 0.03 electron. In our tests an imbalance of under 0.2 electron followed the gradient poorly.", "At Sr and Pd, a coarser mesh of k-points may change the gradient by up to a quarter, or by 0.04 × 10²¹ V/m² where it is small.", "The remaining notes are on the crystal's structure and ground state.", "The crystal lies 20 meV per atom above another structure of this formula, a measured one (COD 7222639) in space group C2/c."]}, "run_times": {"this_property": ["Our DFT code, r²SCAN single point with electric field gradients, 2 runs (10 atoms): 48 s (1,500 k-points) and 48 s (768 k-points) on 16 vCPUs (Intel Xeon).", "Our DFT code, r²SCAN single point (10 atoms, 324 k-points): 1.7 min on 4 vCPUs (Intel Xeon).", "Together these used 33 vCPU-minutes."]}}